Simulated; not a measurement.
{"formula": "Na2Pd3O4", "space_group": "Immm", "property": "elastic stiffness", "method": {"name": "r²SCAN, from the stresses under strains of about 1% with the atoms relaxed, at 0 K", "program": "dft", "known_error": "In our tests of r²SCAN on semiconductors and insulators without moments, the bulk modulus was typically 6% from the measured one (167 crystals), and the shear modulus 4%, mostly too high (57)."}, "notes": ["The constants are the independent ones, in Voigt's notation, with x along a and y in the plane of a and b.", "The first three moduli are a polycrystal's, as Hill's means of Reuss's and Voigt's bounds, and they give the sound speeds and the Debye temperature. The hydrostatic bulk modulus is a single crystal's, in the limit of zero pressure. The minimum conductivity is Cahill's estimate of what vibrations alone would carry in the same solid fully disordered, at high temperature, and isn't the crystal's.", "An elastically stable crystal can still have unstable vibrations."], "caution": "Some of these results are doubtful; see the notes after them.", "structure": {"cell": {"a": 3.056, "b": 5.467, "c": 13.136}, "sites": [["Na", "4i", 0, 0, 0.2018], ["Pd", "2b", 0, 0.5, 0.5], ["Pd", "4j", 0.5, 0, 0.3932], ["O", "8l", 0, 0.2464, 0.3842]], "relaxed_in": "r²SCAN", "starting_structure": "a calculated one from the Materials Project"}, "values": {"bulk_modulus_GPa": 109, "shear_modulus_GPa": 37.4, "young_modulus_GPa": 101, "poisson_ratio": 0.35, "elastically_stable": true, "elastic_constants_GPa": {"C11": 264, "C12": 115, "C13": 52.0, "C22": 270, "C23": 45.5, "C33": 124, "C44": 8.7, "C55": 30.2, "C66": 59.3}, "density_g_per_cm3": 6.49, "hydrostatic_bulk_modulus_GPa": 97.9, "bulk_modulus_bounds_GPa": [97.9, 120], "shear_modulus_bounds_GPa": [25.5, 49.3], "universal_anisotropy_index": 4.9, "bulk_over_shear_modulus": 2.92, "young_moduli_along_x_y_z_GPa": [206, 215, 111], "linear_compressibilities_along_x_y_z_per_TPa": [1.65, 1.87, 6.69], "longitudinal_sound_speed_km_per_s": 4.95, "transverse_sound_speed_km_per_s": 2.4, "mean_sound_speed_km_per_s": 2.7, "debye_temperature_K": 349, "minimum_lattice_thermal_conductivity_W_per_m_K": 1.0}, "measured": ["Measured: density 6.49 g/cm³ (orthorhombic, X-ray density, X-ray diffraction).", "Measured: density 6.5 g/cm³ (orthorhombic, X-ray density, X-ray diffraction)."], "ground_state": {"method": "r²SCAN", "program": "dft", "energy_above_hull_meV_per_atom": 0, "magnetic_order": "none"}, "notes_on_the_results": {"notes": ["The crystal is so anisotropic that its polycrystal's shear modulus, and what follows from that, is only a rough guide.", "The remaining notes are on the crystal's structure and ground state.", "In our tests on compounds of Rh, Ir, Pd, Pt or Au with oxygen or a halogen, so narrow a gap in r²SCAN was typically 45 to 65% narrower than HSE06's, which may itself be too wide."]}, "run_times": {"this_property": ["r²SCAN relaxation in a fixed cell for the elastic constants, 7 runs (9 atoms, 480 k-points): from 8 s (2 steps) to 24 s (5 steps) on 16 vCPUs (AMD EPYC), summing to 1.8 min."]}}